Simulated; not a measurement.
{"formula": "MoP2", "space_group": "Cmc2_1", "property": "electron–phonon coupling and superconductivity", "method": {"name": "Harmonic phonons and their coupling to the electrons by linear response in r²SCAN, without spin–orbit coupling, and then the isotropic Eliashberg equations, with an assumed μ* of 0.13, the conventional value (arXiv:cond-mat/9604124), which we take at the phonons' root mean square energy", "program": "dft", "known_error": "In our tests on 39 superconductors it gave 0.3 to 5.5 times the measured transition temperature, and typically 1.3 times, on 20 its λ was typically 1.5 times the value inferred from experiment, and a few metals that hardly superconduct, or don't, got transitions of up to 12 K."}, "notes": ["The mesh of phonons stands for a supercell 15 Å wide. The electrons' smearing of 0.4 eV, with which the phonons were calculated, can hide a weak charge-density wave. For the sums over the Fermi surface, the phonons and their coupling were interpolated onto a much denser mesh.", "With an eighth of the points on the mesh for the Fermi surface, λ comes out within 1%. The full mesh's density of states is within 3% of the converged one. The phonons' own mesh wasn't refined. At q = (0, 0, 0.5), q = (0, 1, 0.5) and q = (0.5, 0.5, 0.5) in the reciprocal axes of the cell that is given, where a distortion would double the primitive cell, the phonons are merely interpolated, so an instability there could be missed.", "A transition temperature of zero means that none was found down to 0.1 K."], "caution": "The crystal's structure or ground state is in some doubt; see the notes after the results.", "structure": {"cell": {"a": 3.162, "b": 11.197, "c": 5.001}, "sites": [["Mo", "4a", 0, 0.0934, 0], ["P", "4a", 0, 0.2995, 0.1967], ["P", "4a", 0, 0.4311, 0.8808]], "relaxed_in": "r²SCAN", "starting_structure": "a calculated one from the Materials Project"}, "values": {"electron_phonon_coupling_lambda": 0.18, "lambda_by_the_element_that_moves": {"Mo": 0.08, "P": 0.1}, "three_lowest_branches_share_of_lambda_percent": 22, "most_strongly_coupled_share_of_the_zone_that_gives_half_of_lambda_percent": 18, "superconducting_temperature_K": 0.0, "superconducting_temperature_at_other_mu_star_K": {"0.10": 0, "0.16": 0}, "superconducting_temperature_anisotropic_K": 0.0, "sommerfeld_coefficient_with_phonon_enhancement_mJ_per_K2_per_mol_of_formula_units": 1.4, "states_of_both_spins_at_fermi_level_per_eV_per_atom": 0.17, "plasma_energy_eV": 2.1, "root_mean_square_fermi_speed_1e6_m_per_s": 0.38, "coupling_weighted_logarithmic_mean_phonon_energy_meV": 30, "coupling_weighted_root_mean_square_phonon_energy_meV": 35, "lambda_times_mean_square_phonon_energy_meV2": 220, "phonon_energy_below_which_half_of_lambda_lies_meV": 29, "highest_phonon_energy_meV": 67}, "ground_state": {"method": "r²SCAN", "program": "dft", "energy_above_hull_meV_per_atom": 0, "magnetic_order": "none"}, "notes_on_the_results": {"notes": ["The remaining notes are on the crystal's structure and ground state.", "Learned potentials relaxed some other structures of this formula and put them higher, and DFT didn't calculate them, so one may still be lower."]}, "run_times": {"this_property": ["r²SCAN single point, 2 runs (6 atoms): 6 s (135 k-points) and 14 s (1,080 k-points) on 4 vCPUs (AMD EPYC).", "r²SCAN relaxation (6 atoms, 480 k-points, 5 steps): 17 s on 4 vCPUs (AMD EPYC).", "r²SCAN DFPT electron–phonon coupling with its ground state, Boltzmann resistivity and Eliashberg equations (6 atoms, 288 k-points, 36-point q-mesh, 7,776-point fine k- and q-mesh): 13 min on 60 vCPUs (Intel Xeon).", "Together these used 13 vCPU-hours."]}}